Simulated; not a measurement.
{"formula": "LiPr2(CN2)2F3", "space_group": "C2/c", "property": "pair of antisites", "of": {"defect": "Li and Pr on each other's sites", "charge": 0}, "method": {"name": "r²SCAN supercell, relaxed in a fixed cell", "program": "our DFT code", "known_error": "It wasn't checked against measurement; in our tests larger cells changed it by up to 0.52 eV, and may change it by more where the two atoms aren't neighbours or leave their sites."}, "notes": ["Two nearby atoms of unlike elements, from among Li and Pr, were exchanged in a supercell of 96 atoms that repeats every 10.8 Å, and all atoms were relaxed in the fixed cell.", "Only the neutral defect was calculated, though in a crystal with a gap a charged one may cost less.", "The remaining notes are on the crystal's structure and ground state.", "Pr is calculated as trivalent, with its 4f electrons held in the core, so their moment and levels are left out. Its PAW file is pslibrary's, regenerated with an added f projector that was set by agreement with VASP.", "Pr's filled 4f level can really lie above the anions' bands, and narrow the gap greatly.", "The gap in r²SCAN is usually too narrow, unless a real 4f level lies inside it."], "values": {"energy_to_exchange_two_nearby_atoms_eV": 2.77}, "structure": {"cell": {"a": 11.631, "b": 6.591, "c": 8.531, "beta": 115.26}, "sites": [["Li", "4e", 0, 0.0947, 0.25], ["Pr", "8f", 0.2133, 0.4953, 0.3322], ["C", "8f", 0.0241, 0.2504, 0.9528], ["N", "8f", 0.086, 0.2017, 0.6331], ["N", "8f", 0.1364, 0.2997, 0.0362], ["F", "4e", 0, 0.3929, 0.25], ["F", "8f", 0.1862, 0.1227, 0.3654]], "relaxed_in": "r²SCAN", "starting_structure": "a calculated one from the Materials Project"}, "ground_state": {"method": "r²SCAN", "program": "our DFT code", "energy_above_hull_meV_per_atom": 0, "magnetic_order_without_4f_moments": "none"}, "notes_on_the_results": {"notes": ["The cheapest pair is Li–Pr (3.75 Å), whose exchange takes 2.77 eV.", "The mean distance to the atoms that were nearest to each site goes from 1.97 to 2.31 Å with Pr on Li's site (3 F) and from 2.55 to 2.73 Å with Li on Pr's site (5 N and 4 F, which end at 1.85 to 3.25 Å). Those atoms are each site's nearest before the swap, and needn't be so afterwards. The distances that shorten by 0.4 Å or more, to under 3.6 Å, are 1 N–Pr from 3.06 to 2.60 Å, 1 F–Li from 2.37 to 1.85 Å, 2 Li–N from 2.63 to 2.16 Å, 1 N–Pr from 3.45 to 3.02 Å, 1 Li–Li from 3.48 to 3.05 Å, 1 C–Li from 3.26 to 2.60 Å and 2 more, which may include new bonds. One Li atom moves by 0.9 Å.", "The crystal's gap in r²SCAN is 4.14 eV, and the swap leaves no level deep in it, and no free electrons or holes.", "A learned potential (PET-OMat) gave DFT its first guesses, and found no other low minimum by pushing the atoms around this pair, leaving aside any in which it goes back. Also relaxed: Li–Pr (3.48 Å), 0.12 eV higher."]}, "run_times": {"this_property": ["The learned potential PET-OMat, relaxations of a supercell with an antisite pair (96 atoms, 2 defect positions): 2.1 min on 16 vCPUs (AMD EPYC).", "Our DFT code, r²SCAN relaxation in a fixed cell, 3 runs (96 atoms, 9 k-points): from 42 s (5 steps) to 54 s (6 steps) on 16 vCPUs, summing to 2.4 min.", "Our DFT code, r²SCAN single point, 6 runs (96 atoms): from 36 s (12 k-points) to 53 s (9 k-points, spin-polarised) on 16 vCPUs (AMD EPYC), summing to 4.4 min.", "Our DFT code, r²SCAN single point, 2 runs (24 atoms): 12 s (36 k-points) and 14 s (48 k-points) on 4 vCPUs (Intel Xeon).", "Together these used 2.4 vCPU-hours.", "Its runs, timed or not, include those on the perfect crystal."]}}